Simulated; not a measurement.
{"formula": "Li3CuV4O12", "space_group": "C2", "property": "spin–orbit splittings at the band edges", "method": {"name": "r²SCAN with spin–orbit coupling", "program": "dft", "known_error": "In our tests on 11 semiconductors with no atom heavier than tellurium, r²SCAN's split-off energies were typically 5% under the measured ones (in Carrier and Wei, arXiv:cond-mat/0403409), while its gaps are usually too narrow, and its spin splittings have had only one test against measurement (Sakano et al., arXiv:1205.3005)."}, "notes": ["The bands, and so the gap, were made self-consistent with spin–orbit coupling, with no atom moved.", "Coordinates of k are in the reciprocal axes of the conventional cell.", "The remaining notes are on the crystal's structure and ground state.", "r²SCAN binds monovalent Cu in oxides too weakly against divalent Cu and the metal, by about 0.1 eV for each Cu atom in our test against measurement. So it makes Cu₂O unstable against CuO and Cu, though the real one is stable.", "r²SCAN puts Cu's and Ag's filled d levels too high, so such a compound's gap is typically 0.8 to 1.5 eV too narrow, and can close."], "caution": "The crystal's structure or ground state is in some doubt; see the notes after the results.", "structure": {"cell": {"a": 10.424, "b": 9.877, "c": 5.587, "beta": 116.1}, "sites": [["Li", "2a", 0, 0.0361, 0], ["Li", "2a", 0, 0.3885, 0], ["Li", "2b", 0, 1, 0.5], ["Cu", "2b", 0, 0.3393, 0.5], ["V", "4c", 0.1948, 0.7832, 0.9905], ["V", "4c", 0.1964, 0.6035, 0.491], ["O", "4c", 0.121, 0.4546, 0.3671], ["O", "4c", 0.1184, 0.9299, 0.8656], ["O", "4c", 0.1265, 0.2988, 0.8673], ["O", "4c", 0.1272, 0.0919, 0.3744], ["O", "4c", 0.1424, 0.7278, 0.2358], ["O", "4c", 0.1441, 0.6577, 0.7382]], "relaxed_in": "r²SCAN", "starting_structure": "a calculated one from the Alexandria database"}, "values": {"r²SCAN_gap_without_the_coupling_eV": 1.07, "r²SCAN_gap_with_the_coupling_eV": 1.05, "valence_top_at": "near k = (1, 0, −0.08)", "conduction_bottom_at": "near k = (0.75, 0, −0.21)", "valence_spin_splitting_meV": 2, "valence_spin_splitting_coefficient_α_eV_Å": "under 0.05", "conduction_spin_splitting_meV": 8}, "ground_state": {"method": "r²SCAN", "program": "dft", "energy_above_hull_meV_per_atom": 5, "magnetic_order": "none"}, "notes_on_the_results": {"notes": ["Without the coupling, neither edge is a threefold level that lies clear of the other bands, so no split-off energy is given.", "Spins at the valence edge: the band's two branches lie 1.7 meV apart. The edge lies 0.104 Å⁻¹ from the zone-boundary point k = (0, 1, 0), where time reversal makes them meet, and 1.0 meV higher than the band there. Near that point they have no splitting that is linear in k, or one with a coefficient under 0.05 eV Å. The fit gives about 0.033, which is too small to be resolved here.", "Spins at the conduction edge: the band's two branches lie 8.2 meV apart. The edge is a valley away from the k-points at which time reversal makes them meet, so it has no linear coefficient.", "The remaining notes are on the crystal's structure and ground state.", "The crystal's relaxation moved far from the starting structure."]}, "run_times": {"this_property": ["r²SCAN+SOC single point with band energies (20 atoms, 36 k-points, with a search for the band edges over many further k-points): 92 s on 16 vCPUs (Intel Xeon)."]}}